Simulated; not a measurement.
{"formula": "SiC", "space_group": "P6_3mc", "property": "point defect", "of": {"defect": "Cl on C's site", "site": ["C", "2b", "1/3", "2/3", 0.4381]}, "method": {"name": "HSE06 supercell at one k-point, with the atoms relaxed from where r²SCAN left them after a search in PBEsol, and corrected for its size, with r²SCAN's changes of energy in a larger supercell of 184 atoms", "program": "VASP 6.6.1, with our DFT code for the band gap and the permittivities, and pydefect 0.10.1 for the correction", "known_error": "This sort of defect wasn't checked systematically, but donors' levels deeper than 0.1 eV were 0.3 eV from measured ones on average, and anion vacancies' 0.5 eV; those tests had no larger supercell and no relaxation in the hybrid. This method failed a later check on impurities of many sorts, though it would have passed without the cases in Ge. It missed 11 of 52 measured levels, and we allowed at most a fifth. With each missed one put at a band edge, it was off by 17% of the gap on average, and a guess of mid-gap by 24%. That leaves out 54 more, which it hadn't settled or hadn't been run for. Of the 33 in hosts other than Ge it missed 2, and was off by 9%, against that guess's 24%."}, "notes": ["Only the nearest neighbours are listed, so longer bonds may be left out. An element's sites are numbered in the order in which the structure lists them.", "The remaining notes are on the crystal's structure and ground state.", "A crystal with this formula and space group has been made, but this one began from another, predicted structure, and needn't have the same arrangement of atoms.", "The gap in r²SCAN is typically 20 to 30% too narrow, by our tests."], "caution": "Some of these results are doubtful; see the notes after them.", "structure": {"cell": {"a": 3.078, "c": 10.076}, "sites": [["Si", "2a", 0, 0, 0], ["Si", "2b", "1/3", "2/3", 0.2501], ["C", "2a", 0, 0, 0.1874], ["C", "2b", "1/3", "2/3", 0.4381]], "relaxed_in": "r²SCAN", "starting_structure": "a calculated one from the Alexandria database"}, "values": {"host_band_gap_eV": 3.14, "stable_charges": null, "transition_levels": [{"charges": "+3/+2", "above_valence_band_eV": 1.8, "below_conduction_band_eV": 1.34}, {"charges": "+2/0", "above_valence_band_eV": null, "below_conduction_band_eV": null}, {"charges": "0/-1", "above_valence_band_eV": 2.8, "below_conduction_band_eV": 0.34}], "capture_of_a_carrier": {"charge_before": 2, "captures": "hole", "zero_phonon_line_eV": 1.8, "relaxation_energy_eV": 0.44, "mean_phonon_energy_meV": 71, "huang_rhys_factor": 6.3, "classical_barrier_to_nonradiative_capture_eV": 1.04, "emission_peak_if_radiative_eV": 1.36, "emission_width_at_300_K_eV": 0.45}}, "ground_state": {"method": "r²SCAN", "program": "our DFT code", "energy_above_hull_meV_per_atom": 0, "magnetic_order": "none"}, "notes_on_the_results": {"notes": ["Charges from +3 to −1 were calculated, in a supercell of 96 atoms whose images lie 10.1 Å apart. There, at one mean-value k-point, away from Γ, VASP relaxed 28 defect structures with PBEsol, and then, with r²SCAN, the best at each charge that the defect held. A relaxation stops, often at its first step in the second functional, once it is predicted to gain under 4 meV more in the first or 8 meV in the second, and that gain is counted. One that runs out of steps may have up to 50 meV left. The size correction (after Kumagai and Oba) uses a static permittivity of 9.8 to 10.4 by axis. Each of two sites of C had its own search through the charges. The numbers here are for the site C2, on which the defect costs least in r²SCAN, to within 0.05 eV, at a charge of 0.", "VASP then relaxed the perfect cell and six of the defect's structures in HSE06, on the same lattice. The perfect cell's atoms hardly moved. The valence-band top is the perfect cell's highest level, moved by r²SCAN's step from its k-point to the true top, and the gap of 3.1 eV is HSE06's by our DFT code.", "The study in r²SCAN has these doubts. At a charge of +2 the electron is loosely trapped. In our tests such ones came out up to 1.1 eV deeper than in HSE06, so that charge's energy and levels aren't settled. The closed shell at a charge of +1 came out unstable beside a stable open one, from whose structure it wasn't started. So a lower form or spin of it may have been missed, and its energy and levels aren't settled. Whether a charge more negative than +2 is stable isn't known, since that turns on an energy that this method can't give. The hybrid started only from its structures, so a level beside a charge of +1 isn't settled here either.", "With r²SCAN, VASP also relaxed the states that are stable or nearly so in a larger supercell, of 184 atoms whose images lie 13.0 Å apart, and corrected them likewise. That changed their energies by −0.09 eV at +3, +0.04 eV at +2, +0.29 eV at +1, +0.03 eV at 0 and +0.10 eV at −1. HSE06 wasn't run in that cell, and its energies at those charges are given the same changes. A still larger cell might move a level by up to as much again, either way.", "As the Fermi level rises through the gap, the defect's charge seems to go from +3 to +2, then 0, then −1. (+3/+2) lies 1.80 eV above the valence-band top and 1.34 eV below the conduction-band bottom. (+2/0) isn't settled, and came out 2.36 eV above the valence-band top and 0.78 eV below the conduction-band bottom. It takes more than one electron at once, but there the charge +1 lies 0.03 eV higher, so near that a negative U isn't shown. (0/−1) lies 2.80 eV above the valence-band top and 0.34 eV below the conduction-band bottom.", "Counting from the valence-band top, the study from r²SCAN's energies, in the same gap, has (+3/+2) at 1.66 eV; (+2/0) unsettled at 2.47 eV; (0/−1) at 2.88 eV. That study's energy at a charge of +2 isn't plain r²SCAN's, whose self-interaction tends to spread a carrier. The trapped electron's energy is taken from its orbital, as calculated in the same structure without that carrier. Not all of that study's levels are settled.", "At a charge of +3, it has 4 Si at 2.28 Å, where C had 4 Si at 1.89 Å. At a charge of +2, with one unpaired electron and 42% of the atoms' spin on one Si, it has 4 Si at 2.26 to 2.48 Å, where C had 4 Si at 1.89 Å. At a charge of 0, with one unpaired electron and 46% of the atoms' spin on one Si, it has 4 Si at 2.23 to 2.51 Å, where C had 4 Si at 1.89 Å. At a charge of −1, it has 4 Si at 2.20 to 2.64 Å, where C had 4 Si at 1.89 Å, and 2 Si atoms have moved 0.7 Å away from the defect's site.", "The defect's own relaxation in HSE06 gained 0.00 eV at +3, 0.00 eV at +2, 0.01 eV at +1, 0.02 eV at 0 and 0.00 eV at −1. With self-interaction taken out, the study in r²SCAN traps an electron 1.48 eV from the conduction-band bottom, at a charge of +2. Methods can differ by half an eV or more on such a carrier, even on one structure.", "At a charge of +2 the defect can capture a hole from the valence-band top, which frees 1.80 eV. The atoms then move, by 1.2 amu^½ Å in mass-weighted distance, and give 0.44 eV to phonons, so the emission peaks at 1.36 eV. Of that relaxation, 0.05 eV is the correction for the cell's size, mostly for the ions' polarisation beyond it. The motion and its forces are only those within the cell. By the forces that set off that motion, the phonons' mean energy is 71 meV, and so the Huang–Rhys factor is 6.3. That makes the band 0.42 eV wide at half its height in the cold, and 0.45 eV at 300 K. The two states' parabolas cross 1.0 eV up, which is the classical barrier to capture without light. Any error in HSE06's gap passes into these energies. Stiff modes rule the phonons' mean energy, so the Huang–Rhys factor is a lower bound. In our one test, HSE06 put the emission of C in GaN 0.6 eV too low.", "The levels on the other site are only for information, and are from r²SCAN's energies in the first supercell, counted from HSE06's valence-band top. On C1 it costs 0.04 eV more in mid-gap, and has (+3/+2) at 1.53 eV; (+2/+1) unsettled at 2.38 eV; (+1/0) shallow, about 0.049 eV from the conduction-band bottom by a hydrogen-like model.", "HSE06 often makes so wide a gap too narrow, by a few tenths of an eV or, in the widest, by over 2 eV, so levels may lie further from one edge or both than is given, and one just inside the true gap may be missed.", "The remaining notes are on the crystal's structure and ground state.", "Another structure of this formula is level with the crystal within the error of its estimate. The estimate rests on a stored DFT result in VASP's r²SCAN, shifted by a fit to the scale of our DFT code's r²SCAN. Only the shift depends on a structure that a learned potential relaxed."]}, "run_times": {"this_property": ["Our DFT code, r²SCAN single point (8 atoms, 192 k-points): 10 s on 4 vCPUs (Intel Xeon).", "Our DFT code, HSE06 single point with band energies (8 atoms, 192 k-points, bands at 2 k-points): 10 s on 16 vCPUs (Intel Xeon).", "Our DFT code, r²SCAN single point with band energies (8 atoms, 300 k-points, bands at 4 k-points): 7 s on 4 vCPUs (Intel Xeon).", "Our DFT code, r²SCAN DFPT Γ-point phonons, permittivity and Born charges with their ground state (8 atoms, 192 k-points, 192-point k-mesh for the density and further k-points of its own for the field's response): 13 s on 16 vCPUs (Intel Xeon).", "pydefect, finite-size charge corrections, 50 runs: 2 to 4 s each on 4 vCPUs (AMD EPYC), summing to 1.9 min.", "Its runs, timed or not, include those on the perfect crystal, and the semilocal search for the defect's structures."]}}